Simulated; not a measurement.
{"property": "adsorption energy", "adsorbate": "H2S", "adsorbate_name": "hydrogen sulfide", "adsorbate_formula": "H2S", "surface": "bare monoclinic WO₃(001)", "series": ["Adsorption of the hydrides of Si, P, S and Cl on bare monoclinic WO₃(001), changing the element", "Adsorption of H2S and the thiols, RSH, on bare monoclinic WO₃(001), changing the group R", "Adsorption of H2S on bare oxides, changing the oxide"], "definition": "The energy of the slab with one adsorbate, less those of the relaxed clean slab and the free adsorbate, so that a negative one means binding. It has no zero-point, thermal or spin–orbit term.", "method": "Plane-wave PAW DFT, with a dipole correction and Gaussian smearing of 0.01 eV, extrapolated to none. r²SCAN+rVV10 relaxed the slabs at a cutoff of 570 eV with a shifted 2×2 mesh. rev-vdW-DF2, RPBE-D3, HSE06-D3 and ωB97M-V are self-consistent single points on those structures, at 510 eV (570 for ωB97M-V). D3 is the dftd3 library's, with zero damping for RPBE and Becke–Johnson damping for HSE06. The free adsorbate is in a box, at Γ. The DFT code's cutoffs are the middle of a smooth edge, and its single points have its search for lower electronic states. The slab's runs have no spin, and that with the adsorbate was tested for a magnetic state.", "slab": "The slab was cut from the bulk crystal, with 4 layers of octahedra, of which the lowest 2 are held. Half of the outer W keep their upright O. Its back is bare and relaxed. Its cell has 96 O and 32 W, and one adsorbate on one side, which is 0.92 per nm².", "search": "The learned potential PET-MAD with D3 proposed poses from 80 starts and 24 further moves. DFT took a few steps in 10 trials, and went on to relax 4. The search was for the whole molecule, and didn't look for its reactions, whose products may lie much lower. Starts were put in contact, so a barrier may lie between the gas and a structure here.", "known_errors": "Against 25 measured energies of small molecules on bare MgO, TiO₂ and ZnO, r²SCAN+rVV10 passed our check. It missed them by 0.12 eV on average (20% of their mean), always binding too strongly, and changes between like cases by 0.08 eV (23%). The other methods' errors in the energies were 9% in rev-vdW-DF2, 17% in RPBE-D3, 24% in HSE06-D3 and 19% in ωB97M-V. None of those adsorbates had S, so this case counts as unchecked. In 76 adsorptions of molecules on silicon and, less often, its oxide and nitride, mostly weak ones, the mean differences from our values corrected to CCSD(T) were 8% (0.05 eV) for r²SCAN+rVV10, 10% for rev-vdW-DF2, 12% for ωB97M-V, 15% for RPBE-D3 and 17% for HSE06-D3. In 70 random cases, two searches that were at least as thorough as this one differed by over 0.05 eV in five (by up to 1.2 eV, or about 50%), and in a sixth only one of them found a minimum with the molecule whole. So a lower structure is missed in a few per cent or more. In 25 cases, 1.3 to 2 times the area moved the energy by 0.02 eV on average (1%), and 0.19 at most. In 27 cases on nine crystalline faces, a slab half as thick again moved it by 0.01 eV on average (1%) and 0.08 at most, but on rutile TiO₂(110) the thickness moved it by up to 0.3 eV (12%).", "notes": ["The crystal's relaxed lattice is up to 2.5% from the measured one (Acta Cryst. B 25, 1420), and the slab's W planes lie 3 to 4% further apart than in that relaxed crystal."], "adsorption_energy_eV": {"r²SCAN+rVV10": -0.88, "rev-vdW-DF2": -0.78, "RPBE-D3": -0.69, "HSE06-D3": -0.9, "ωB97M-V": -0.79}, "agreement": "The 5 functionals agree on the sign. They span 0.21 eV, or 24% of r²SCAN+rVV10's value.", "log10_of_the_desorption_rate_per_s": {"about": "Only an estimate, which takes the binding energy for the barrier. Its prefactor of 1e15 per second is assumed, and could be off by two or three powers of ten. Each 0.1 eV of error in the energy is about another, and r²SCAN+rVV10 mostly binds too strongly, so the true rate is probably higher, and may lie outside the range. A reaction may come first.", "150 °C": {"r²SCAN+rVV10": 5, "range_over_the_functionals": [4, 7]}, "300 °C": {"r²SCAN+rVV10": 7, "range_over_the_functionals": [7, 9]}}, "in_r²SCAN+rVV10": {"geometry": {"about": "A bond here is a distance within 0.4 Å of the sum of two covalent radii, or 0.3 Å with H.", "binding": "Its S is bonded to 1 W of the surface. It donates 2 hydrogen bonds.", "bonds_to_the_surface": {"adsorbate S (which had bonds to 2 H) to surface W (which had bonds to 5 O)": {"ang": [2.82], "bond_index_ICOBI": [0.29]}}, "hydrogen_bonds_ang": [{"adsorbate S–H···O": 2.06}, {"adsorbate S–H···O": 2.08}], "height_of_its_lowest_S_over_the_outermost_O_ang": 0.49, "its_most_changed_bonds_free_and_adsorbed_ang": {"S–H": [[1.341, 1.352], [1.341, 1.352]]}, "angles_free_and_adsorbed_deg": {"at its bonded S": [[91.9], [92.8]]}, "largest_move_in_the_slab_but_for_H_ang": {"O": 0.12}, "shortest_distance_to_its_periodic_images_ang": 8.47}, "parts_of_the_energy_eV": {"straining_the_slab": 0.18, "straining_the_adsorbate": 0.0, "joining_the_two_in_those_shapes": -1.06}, "rVV10's_term_within_the_whole_eV": -0.22, "bader_charges_e": {"net_on_the_adsorbate's_atoms": 0.13, "at_its_closest_bonds_before_and_after": {"adsorbate S (which had bonds to 2 H)": [0.06, -0.04], "surface W (which had bonds to 5 O)": [3.13, 3.12]}}, "dipole_of_the_free_adsorbate_debye": 1.01, "shift_of_the_vacuum_level_on_adsorption_eV": -0.33, "vibrations": {"about": "Harmonic and unscaled. The slab is fixed but for atoms bonded to the adsorbate (unless 6.5 or more times as heavy as their partner), so some modes are partly the slab's. The zero-point change is with all of it fixed. The adsorbed list has only modes with over 12% of their kinetic energy on the adsorbate. Modes against the surface are rough, and those under 100 cm⁻¹ aren't listed.", "free_per_cm": [2717, 2702, 1202], "adsorbed_per_cm": [2587, 2584, 1195, 557, 529, 198, 162, 117, 115], "change_of_zero_point_energy_on_adsorption_eV": 0.09}, "other_relaxed_structures": [{"binding": "Its S is bonded to 1 W of the surface. It donates 1 hydrogen bond.", "closest_bonds": ["adsorbate S (which had bonds to 2 H) to surface W (which had bonds to 5 O), 2.85 Å"], "energy_from_the_same_zero_eV": -0.85}], "structure": {"about": "In Å, from the slab's nearest atom, with z along the outward normal.", "cell_ang": [[10.416, 0.0, 0.0], [-0.042, 10.416, 0.0], [0.0, 0.0, 33.0]], "adsorbate": ["S -2.24 -2.43 0.48", "H -1.37 -1.40 0.64", "H -3.32 -1.62 0.60"], "nearest_atoms_of_the_slab": ["O 0.00 0.00 0.00", "O -4.84 -0.35 -0.02", "W -2.21 -2.63 -2.33", "O -3.42 -1.12 -2.21", "O -0.80 -1.43 -2.21", "O -3.74 -3.67 -1.81", "O -1.12 -4.06 -1.86", "W -4.82 0.00 -1.68", "W 0.28 0.10 -1.67", "O -1.19 1.21 -2.14", "O -3.70 1.51 -1.68"]}}, "orbital_levels_from_the_vacuum_eV": {"about": "A thin slab's edges differ from a thick crystal's, and may be those of either face. An empty level within 1.2 eV of the vacuum is left out.", "r²SCAN+rVV10": {"clean_slab_over_the_whole_zone": {"highest_filled": -8.24, "lowest_empty": -6.9}, "free_adsorbate": {"highest_filled": -6.54}, "clean_slab_on_the_mesh": {"highest_filled": -8.37, "lowest_empty": -6.31}, "with_the_adsorbate_on_the_mesh": {"highest_filled": -7.98, "lowest_empty": -5.98, "shares_of_those_on_the_adsorbate": [0.69, 0.0]}}, "HSE06": {"clean_slab_over_the_whole_zone": {"highest_filled": -8.99, "lowest_empty": -6.78}, "free_adsorbate": {"highest_filled": -7.17}, "clean_slab_on_the_mesh": {"highest_filled": -9.12, "lowest_empty": -6.17}, "with_the_adsorbate_on_the_mesh": {"highest_filled": -8.57, "lowest_empty": -5.83, "shares_of_those_on_the_adsorbate": [0.72, 0.0]}}}, "runs_below": "They are those on the slab with its adsorbate, and any that ran out of memory. The references' had like inputs, and are left out with their warnings. The first steps were stopped after six on purpose, which the DFT code can call a failure.", "run_times": ["search for poses with the learned potential PET-MAD-S 1.6.0 and D3 (131 atoms): 732 s on 16 vCPUs (Intel Xeon).", "r²SCAN+rVV10 first steps from several poses in the DFT code, 3 runs (131 atoms): 457 to 761 s each on 8 vCPUs (AMD EPYC).", "r²SCAN+rVV10 relaxation, 4 runs (131 atoms): 160 to 343 s each on 8 vCPUs (AMD EPYC, Intel Xeon).", "r²SCAN+rVV10 forces at displaced structures, for vibrations, in the DFT code (131 atoms): 1,250 s on 8 vCPUs (AMD EPYC).", "r²SCAN+rVV10 single point, 2 runs (131 atoms): 224 to 342 s each on 16 vCPUs (AMD EPYC).", "rev-vdW-DF2 and RPBE single points (131 atoms): 118 s on 8 vCPUs (AMD EPYC).", "HSE06 single point (131 atoms): 1,314 s on 16 vCPUs (Intel Xeon).", "ωB97M-V single point (131 atoms): 5,086 s on 16 vCPUs (Intel Xeon)."]}